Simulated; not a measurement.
{"formula": "RbLiGa2Br8", "space_group": "R-3", "property": "relaxed structure and formation energy", "method": {"name": "r²SCAN+rVV10", "program": "dft"}, "notes": ["A learned potential took the relaxation's first steps, and DFT finished it. No distortion of lower symmetry was looked for, except any that an order of spins or orbitals brings, so the crystal may be unstable against one.", "The hull is built from a list of measured and predicted phases of these elements, in the same method. Most of those were relaxed by a learned potential and then loosely by DFT, which in a few left the potential's cell as it was.", "A label such as Br1 counts that element's sites, in the structure's order.", "The formation energy is relative to bcc Rb, bcc Li, α-Ga and solid Br₂.", "Our list of phases has no other structure of this formula, so none was compared.", "The gap of a halide in r²SCAN+rVV10 is typically 25 to 35% too narrow, by our tests."], "structure": {"cell": {"a": 6.618, "c": 28.29}, "sites": [["Rb", "3a", 0, 0, 0], ["Li", "3b", 0, 0, 0.5], ["Ga", "6c", 0, 0, 0.2484], ["Br", "6c", 0, 0, 0.3309], ["Br", "18f", -0.0079, 0.3337, 0.2236]], "relaxed_in": "r²SCAN+rVV10", "before_relaxation": {"source": "a calculated one from the Alexandria database", "space_group": "R-3", "cell": {"a": 6.827, "c": 29.906}, "sites": [["Rb", "3a", 0, 0, 0], ["Li", "3b", 0, 0, 0.5], ["Ga", "6c", 0, 0, 0.2464], ["Br", "6c", 0, 0, 0.3255], ["Br", "18f", 0, 0.3317, 0.2229]]}}, "values": {"formation_energy_eV_per_atom": -1.296, "energy_above_hull_meV_per_atom": 1, "cohesive_energy_eV_per_atom": 2.99, "band_gap_eV": 4.07, "gap_is_direct": true, "least_direct_gap_eV": 4.07, "density_g_per_cm3": 4.04, "volume_Å3_per_atom": 29.81, "magnetic_order": "none", "dimensions_of_bonding": 3, "is_polar": false, "nearest_neighbours_Å": {"Ga–Br": 2.33, "Li–Br": 2.75, "Rb–Br": 3.78}, "neighbours": {"Rb": "12 Br (6 at 3.78 and 6 at 3.82 Å) [RbBr₁₂ cuboctahedron]", "Li": "6 Br at 2.75 Å [LiBr₆ octahedron]", "Ga": "4 Br (1 at 2.33 and 3 at 2.34 Å) [GaBr₄ tetrahedron]", "Br1": "1 Ga at 2.33 Å and 3 Rb at 3.82 Å", "Br2": "1 Ga at 2.34 Å, 1 Li at 2.75 Å and 1 Rb at 3.78 Å"}, "lowest_mixture_of_other_formulas": [{"formula": "LiGaBr4", "space_group": "P2_1/c", "share_of_atoms": 0.5, "formation_energy_eV_per_atom": -1.222, "structure_is_from": "the Materials Project"}, {"formula": "RbGaBr4", "space_group": "P2_1/c", "share_of_atoms": 0.5, "formation_energy_eV_per_atom": -1.372, "structure_is_by_analogy": true}], "energy_above_that_mixture_meV_per_atom": 1}, "notes_on_the_results": {"notes": ["Through its 6 Br, Li shares corners with 6 Ga. Through its 4 Br, Ga shares corners with 3 Li. That count leaves out Rb.", "No moments survive from a start with parallel spins.", "The band gap is direct, at Γ."], "on_the_method": {"known_error": "On compounds with a large volume per atom in our tests, it missed measured formation enthalpies by 0.06 eV per atom and volumes by 1.7% on average. Its competing phases and elements may have used any of our builds. Put on one zero, their energies agreed within 0.13 meV per atom in nine of ten, but about one magnetic run in fifty ended in another state."}}, "run_times": {"relaxation_and_ground_state": ["The learned potential PET-MAD, first guess at the structure, which DFT may not use (12 atoms): 17 s on 4 vCPUs (AMD EPYC).", "r²SCAN+rVV10 single point, 2 runs (12 atoms): 14 s (108 k-points) and 17 s (32 k-points, spin-polarised) on 4 vCPUs (Intel Xeon).", "r²SCAN+rVV10 relaxation (12 atoms, 32 k-points, 7 steps): 18 s on 16 vCPUs (AMD EPYC).", "r²SCAN+rVV10 single point with band energies (12 atoms, 32 k-points, bands at 50 k-points): 5 s on 16 vCPUs (AMD EPYC).", "r²SCAN+rVV10 single point with band energies (12 atoms, 32 k-points, bands at 3 k-points): 8 s on 4 vCPUs (Intel Xeon).", "Together these used 9.9 vCPU-minutes."]}}